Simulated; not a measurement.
{"formula": "Li4Cr3Sn5O16", "space_group": "Cm", "property": "Mössbauer parameters", "of": {"nucleus": "119Sn"}, "method": {"name": "r²SCAN", "program": "dft", "known_error": "In our tests its isomer shifts missed 27 measured ones by 0.12 mm/s on average, and its splittings were typically a quarter off, and too large for tin(II)."}, "notes": ["The parameters are for atoms at rest. Velocities are for the γ ray of 23.87 keV. They are calculated without the U, on the structure and in the magnetic order that r²SCAN+U gave. The splitting has the sign of eQVzz, for the excited level's tabulated quadrupole moment Q of −132 mb (Stone, IAEA, INDC(NDS)-0833, 2021). A site's number counts its element's sites in the structure's order.", "The hyperfine field rests on the calculated magnetic order, leaves out its orbital and dipolar parts, and isn't given as a value. At Sb in Pd₂MnSb it was 15% too large (Phys. Rev. C 13, OSTI 7362589).", "The isomer shift is against CaSnO₃ or SnO₂, from the density at the nucleus by a straight line that is fitted to the measured shifts of 27 sites. How well it ranks similar crystals hasn't been tested.", "Spin–orbit coupling is left out, which can move the gradients at and beside Sn. In our tests it moved some heavy elements' by next to nothing, and Bi's in Bi₂Se₃ by over half.", "The gradients are those of the magnetic state, whose order, uneven filling of the orbitals or slight distortion can give a site a gradient or an asymmetry that the structure's symmetry forbids.", "The remaining notes are on the crystal's structure and ground state.", "r²SCAN+U can choose the wrong magnetic order, or give one to a crystal that really has none."], "caution": "The crystal's structure or ground state is in some doubt; see the notes after the results.", "values": {"sites": {"Sn1": {"isomer_shift_mm_per_s": 0.36, "quadrupole_splitting_mm_per_s": 0.11, "Vzz_1e21_V_per_m2": -1.28, "asymmetry": 0.2, "Vzz_axis": "at 35° to its shortest bond (to O)", "contact_hyperfine_field_T": null}, "Sn2": {"isomer_shift_mm_per_s": 1.03, "quadrupole_splitting_mm_per_s": 0.38, "Vzz_1e21_V_per_m2": -4.39, "asymmetry": 0.44, "Vzz_axis": "at 56° to its shortest bond (to O)", "contact_hyperfine_field_T": null}, "Sn3": {"isomer_shift_mm_per_s": 0.36, "quadrupole_splitting_mm_per_s": 0.71, "Vzz_1e21_V_per_m2": -8.54, "asymmetry": 0.06, "Vzz_axis": "at 22° to its shortest bond (to O)", "contact_hyperfine_field_T": null}, "Sn4": {"isomer_shift_mm_per_s": 0.46, "quadrupole_splitting_mm_per_s": 0.51, "Vzz_1e21_V_per_m2": -5.87, "asymmetry": 0.58, "Vzz_axis": "at 47° to its shortest bond (to O)", "contact_hyperfine_field_T": null}}, "mean_isomer_shift_mm_per_s": 0.53}, "structure": {"cell": {"a": 10.51, "b": 6.111, "c": 9.788, "beta": 90.27}, "sites": [["Li", "2a", 0, 0, 0], ["Li", "2a", 0.0025, 0, 0.4905], ["Li", "2a", 0.3202, 0, 0.3923], ["Li", "2a", 0.657, 0, 0.9074], ["Cr", "2a", 0.1576, 0, 0.718], ["Cr", "4b", 0.0749, 0.2555, 0.2153], ["Sn", "2a", 0.32, 0, 0.9989], ["Sn", "2a", 0.6488, 0, 0.4879], ["Sn", "2a", 0.8214, 0, 0.2154], ["Sn", "4b", 0.4041, 0.2474, 0.7178], ["O", "2a", 0.1524, 0, 0.1049], ["O", "2a", 0.3179, 0, 0.6067], ["O", "2a", 0.4735, 0, 0.8471], ["O", "2a", 0.5062, 0, 0.3306], ["O", "2a", 0.6528, 0, 0.1095], ["O", "2a", 0.8285, 0, 0.5968], ["O", "2a", 0.9947, 0, 0.3086], ["O", "2a", 0.9939, 0, 0.8176], ["O", "4b", 0.0699, 0.2399, 0.6017], ["O", "4b", 0.2273, 0.2739, 0.3393], ["O", "4b", 0.2491, 0.2235, 0.8475], ["O", "4b", 0.4123, 0.258, 0.0981]], "relaxed_in": "r²SCAN+U (U = 1 eV on Cr)", "starting_structure": "a calculated one from the Materials Project"}, "ground_state": {"method": "r²SCAN+U", "program": "dft", "energy_above_hull_meV_per_atom": 63, "magnetic_order": "antiferromagnetic"}, "notes_on_the_results": {"notes": ["At Sn1 the calculation gives a contact hyperfine field of size 10.3 T.", "At Sn2 the calculation gives a contact hyperfine field of size 180.0 T.", "At Sn3 the calculation gives a contact hyperfine field of size 0.1 T.", "At Sn4 the calculation gives a contact hyperfine field of size 10.3 T.", "By Löwdin's projections, Sn2's valence shell holds 1.02 s and 1.43 p electrons, of which the p orbital along the axis of Vzz holds 0.49 electrons, and the two across it 0.47 each on average; Sn3's valence shell holds 0.87 s and 1.50 p electrons, of which the p orbital along the axis of Vzz holds 0.52 electrons, and the two across it 0.49 each on average; Sn4's valence shell holds 0.88 s and 1.50 p electrons, of which the p orbital along the axis of Vzz holds 0.52 electrons, and the two across it 0.49 each on average. These counts move charge from anions to cations, so they compare only between sites with like neighbours, and to about 0.03 electron. In our tests an imbalance of under 0.2 electron followed the gradient poorly. In a few test crystals an s electron was worth about +3.6 mm/s of shift, and a p electron −0.4.", "The remaining notes are on the crystal's structure and ground state.", "The electrons with a U may settle in several states, and this is the lowest that a search found in this cell.", "The crystal comes out as a metal with its U, which suits insulators: a U favours moments, and an order of charges or orbitals that would open a gap can be missed."]}, "run_times": {"this_property": ["r²SCAN single point, 4 runs (56 atoms, spin-polarised): from 67 s (16 k-points) to 11 min (144 k-points) on 16 vCPUs (Intel Xeon), summing to 23 min.", "r²SCAN single point with electric field gradients, 2 runs (56 atoms, spin-polarised): 5.0 min (96 k-points) and 7.8 min (200 k-points) on 16 vCPUs (Intel Xeon).", "Together these used 9.5 vCPU-hours."]}}